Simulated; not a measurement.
{"formula": "Cs3K(NO3)2", "space_group": "P-3m1", "property": "a calculation that gave no result", "of": {"calculation": "magnetocrystalline anisotropy", "settings": {"functional": "r2SCAN", "self-consistent": false}}, "method": {"name": "magnetocrystalline anisotropy, for the crystal as relaxed in r²SCAN", "program": "dft"}, "notes": ["The remaining notes are on the crystal's structure and ground state.", "r²SCAN can choose the wrong magnetic order, or give one to a crystal that really has none."], "caution": "The crystal's structure or ground state is in some doubt; see the notes after the results.", "structure": {"cell": {"a": 6.132, "c": 7.492}, "sites": [["Cs", "1a", 0, 0, 0], ["Cs", "2d", "1/3", "2/3", 0.318], ["K", "1b", 0, 0, 0.5], ["N", "2d", "1/3", "2/3", 0.7501], ["O", "6i", 0.2104, 0.7896, 0.7124]], "relaxed_in": "r²SCAN", "starting_structure": "a calculated one from the Alexandria database"}, "ground_state": {"method": "r²SCAN", "program": "dft", "energy_above_hull_meV_per_atom": 29, "magnetic_order": "antiferromagnetic"}, "notes_on_the_results": {"notes": ["The anisotropy is not settled, since the spins' response to spin–orbit coupling could not be solved in second variation. Self-consistent runs, which don't need that response, weren't made.", "The remaining notes are on the crystal's structure and ground state.", "Where a spin is spread over several atoms, as here, the gap in r²SCAN was typically about half of HSE06's in our tests."]}, "run_times": {"this_calculation": ["r²SCAN single point with force-theorem magnetic anisotropy, stopped by an error (24 atoms, 36 k-points, spin-polarised): 27 s on 16 vCPUs (Intel Xeon).", "r²SCAN single point (24 atoms, 36 k-points, spin-polarised): 22 s on 4 vCPUs (Intel Xeon).", "pymatgen, Ewald sums of magnetic dipoles: 1 s on 4 vCPUs (AMD EPYC).", "Together these used 8.7 vCPU-minutes."]}}